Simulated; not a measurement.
{"film": "amorphous In–Ga–Zn oxide (In:Ga:Zn = 2:1:2)", "defect": "an oxygen vacancy", "method": "Plane-wave PAW DFT in VASP 6.6.1, with the potentials In_d, Ga_d_GW, Zn, O and H, at 450 eV, in a periodic amorphous cell of about 72 metal atoms, made self-consistent at the one k-point (¼, ¼, ¼). Each run begins with a rough one in PBEsol, which in a charged cell gives a BRMIX warning, as it starts from neutral atoms. Every run is a single point at a structure that r²SCAN relaxed in our DFT code, in a cell that a learned potential had quenched. A defect's structure is a minimum from a search about one site. It needn't be the lowest there, nor its charge the stable one. The cell has one defect for about 100 O, and a uniform background cancels any charge. Its O are matched to the perfect film's by the least movement, which also names any vacant site, and a distance from the defect is from the nearest of that site and its H. The O K edge is the absorption of X-rays by one O's 1s electron, in the dipole approximation, as the mean of three polarisations. The cell is made self-consistent, without spin, with a whole 1s electron or half of one taken from that O and from the cell, in the meta-GGA r²SCAN or LAK. With that density held, the empty levels are found at four special k-points. A line's energy is its level, plus the cost in total energy of the whole hole in the same functional, plus one constant for each method, which puts crystalline ZnO's highest peak at 537.6 eV, the median of seven published spectra, which span 1.1 eV. Lines are Gaussians, 1 eV wide at half height, and there are no vibrations or excitations of a second electron. Everything is for 528 to 548 eV. The edge is where the cross-section first reaches 0.25 Mb, the mean energy is weighted by it, and a peak is a maximum that stands out by 3% of the highest. An initial-state shift is the depth of r²SCAN's 1s level with no hole, less the mean in the perfect cell. For that, the levels of the half of the atoms that lie furthest from the defect are aligned with the perfect cell's. The O is the hydroxyl's, or at a vacancy the one within 4 Å whose level the vacancy changes most, up or down. It's compared with the O at the same site of the perfect film. A film's spectrum would be the mean over all its O. In, Ga and Zn count as bonded to O within 2.65, 2.35 and 2.5 Å, and to H within 2.45, 2.2 and 2.25, and H to O within 1.3.", "film's_making": "The film is modelled by 7 cubic, periodic and stoichiometric cells of 161 atoms, with no surface and no hydrogen of their own. A learned potential cooled each from a melt, at 10 K/ps from 1,900 to 700 K, at no pressure. 1 more of this film's cells was dropped for beginning to crystallise. r²SCAN relaxed the cells to zero pressure, though a cube keeps a shear stress of about 1 GPa, and aged them: it put a vacancy (neutral, and +2) or a proton at each O, or a hydride beside each metal atom, relaxed, undid that and relaxed again, and kept any form that was over 0.04 eV lower with no O–O or metal–metal bond. A wider search can still find lower ones. A sputtered or ALD film isn't made so, and its structure may differ.", "known_errors": "At three sites in r²SCAN with a whole hole, a 3×3×3 mesh in place of the four k-points changed the cross-section by 1% on average, and moved the edge and peaks by at most 0.1 eV, though a faint peak can come or go. No larger cell was tried, and no second code has repeated a spectrum.", "lab_check": "Six measured peaks of crystalline β-Ga₂O₃, In₂O₃ and Mg(OH)₂ were compared with our nearest ones. On the scale that we had fixed beforehand, from the highest peaks of ZnO and MgO, r²SCAN's with a whole hole were 1.0 eV off on average, or 30% of the peaks' spacing, which misses our bar of 15%. That matched different peaks of MgO, so after seeing the spectra we set the scale here on ZnO alone. On it the miss is 0.5 eV (15%) with a whole hole in either functional, which is no fresh test. Half a hole does as well on the oxides, but gives no separate first peak in the hydroxide. The heights weren't checked, and we found no measured spectrum of a film like these or of a defect.", "series": "O K edges: oxygen vacancies in amorphous In–Ga–Zn oxide (In:Ga:Zn = 2:1:2)", "cell": {"name": "cell 5, site 114", "atoms_with_no_defect": "In28 Ga14 Zn28 O91", "side_Å": 12.76, "film's_density_g/cm³": 6.03}, "charge": "0", "metals_about_the_vacant_site_in_the_perfect_film": "Ga2Zn", "atoms_within_4_Å_of_the_defect_or_described_below,_by_their_numbers_in_this_cell,_xyz_in_Å": "the vacant site: 0.00 0.00 0.00; Ga 33: -0.49 0.72 1.02; Zn 46: -1.48 -1.06 -0.61; O 124: 0.09 2.47 0.33; Ga 28: 1.57 2.00 -0.86; O 146: 0.71 0.56 2.54; Zn 50: 0.87 -2.71 -0.04; O 83: -0.96 -0.31 -2.68; O 86: 1.36 -1.90 -1.76; O 122: 1.98 -1.78 1.29; O 111: 2.79 1.27 0.52; O 108: -2.64 1.55 -0.88; O 153: -2.00 1.30 2.13; O 101: -0.96 -3.12 -0.63; O 90: 2.32 1.00 -2.22; Ga 37: 3.12 -0.37 1.21; In 17: 0.52 -1.51 2.96; In 26: 1.11 -0.41 -3.19; O 88: -2.77 -1.79 0.96; O 71: 0.14 2.59 -2.36; In 5: -1.77 1.67 -2.88; Zn 66: -3.05 -0.45 2.23; O 100: -0.01 -3.29 2.09; O 81: -3.29 -1.36 -1.62", "about_this_form": ["In r²SCAN this form's highest filled level lies 0.3 to 0.7 eV under the conduction edge. ", "The film doesn't go back once this defect is undone, so its changes include a lasting rearrangement."], "O": "atom 71", "is": "the most changed O within 4 Å", "neighbours_(and_how_many_O_each_metal_has)": "Zn at 1.95 Å (4 O), Ga at 2.15 Å (5 O), In at 2.18 Å (6 O), In at 2.24 Å (6 O)", "from_the_defect_Å": 3.5, "in_the_perfect_film": "Zn at 1.90 Å (4 O), In at 2.04 Å (6 O), In at 2.08 Å (5 O)", "moved_from_there_Å": 0.33, "initial-state_shift_in_r²SCAN_eV": 0.13, "of_which_the_change_from_the_perfect_film_eV": 1.02, "absorption_in_the_perfect_film": {"cross-section_in_Mb_at_every_0.5_eV_from_528_eV": {"r²SCAN, whole hole": "0.00 0.00 0.00 0.01 0.02 0.06 0.13 0.23 0.36 0.56 0.78 0.91 0.94 0.77 0.61 0.59 0.60 0.67 0.79 0.84 0.80 0.74 0.66 0.60 0.62 0.61 0.49 0.39 0.38 0.38 0.35 0.33 0.29 0.27 0.28 0.30 0.31 0.32 0.34 0.33 0.32", "r²SCAN, half a hole": "0.00 0.00 0.01 0.03 0.06 0.10 0.17 0.24 0.36 0.51 0.70 0.94 0.97 0.77 0.67 0.65 0.70 0.84 0.94 0.96 0.97 0.87 0.78 0.82 0.88 0.79 0.63 0.54 0.47 0.43 0.43 0.41 0.36 0.34 0.35 0.36 0.36 0.38 0.37 0.34 0.34", "LAK, whole hole": "0.00 0.00 0.00 0.01 0.03 0.06 0.13 0.23 0.36 0.57 0.77 0.90 0.94 0.77 0.62 0.58 0.59 0.66 0.76 0.81 0.77 0.71 0.62 0.57 0.60 0.58 0.47 0.38 0.38 0.38 0.35 0.32 0.28 0.26 0.27 0.29 0.31 0.32 0.33 0.32 0.31"}, "peaks_in_eV_(and_Mb)": {"r²SCAN, whole hole": "533.8 (0.95), 537.4 (0.84), 540.2 (0.63)", "r²SCAN, half a hole": "533.8 (1.00), 537.8 (0.97), 540.0 (0.88), 546.6 (0.38)", "LAK, whole hole": "533.8 (0.95), 537.4 (0.81), 540.2 (0.61)"}, "edge_eV": {"r²SCAN, whole hole": 531.58, "r²SCAN, half a hole": 531.54, "LAK, whole hole": 531.58}, "mean_energy_eV": {"r²SCAN, whole hole": 538.32, "r²SCAN, half a hole": 538.53, "LAK, whole hole": 538.27}}, "absorption_with_the_defect": {"cross-section_in_Mb_at_every_0.5_eV_from_528_eV": {"r²SCAN, whole hole": "0.00 0.00 0.00 0.00 0.00 0.02 0.06 0.16 0.35 0.64 0.96 1.10 1.09 1.01 0.85 0.69 0.57 0.49 0.50 0.64 0.75 0.71 0.64 0.59 0.57 0.62 0.66 0.59 0.49 0.42 0.35 0.27 0.23 0.21 0.22 0.25 0.29 0.32 0.34 0.35 0.36", "r²SCAN, half a hole": "0.00 0.00 0.00 0.00 0.02 0.05 0.12 0.22 0.38 0.64 0.90 1.06 1.15 1.13 1.02 0.87 0.69 0.60 0.68 0.82 0.86 0.86 0.80 0.71 0.72 0.80 0.81 0.72 0.62 0.53 0.42 0.33 0.28 0.26 0.28 0.32 0.35 0.37 0.38 0.38 0.37", "LAK, whole hole": "0.00 0.00 0.00 0.00 0.00 0.02 0.07 0.17 0.36 0.65 0.96 1.06 1.05 0.98 0.83 0.68 0.55 0.46 0.47 0.60 0.71 0.68 0.62 0.56 0.55 0.59 0.63 0.58 0.49 0.42 0.34 0.27 0.23 0.21 0.22 0.24 0.28 0.32 0.33 0.35 0.35"}, "peaks_in_eV_(and_Mb)": {"r²SCAN, whole hole": "533.6 (1.10), 538.0 (0.75), 540.9 (0.66)", "r²SCAN, half a hole": "534.1 (1.16), 538.3 (0.86), 540.8 (0.82)", "LAK, whole hole": "533.5 (1.07), 538.1 (0.71), 541.0 (0.63)"}, "edge_eV": {"r²SCAN, whole hole": 531.77, "r²SCAN, half a hole": 531.62, "LAK, whole hole": 531.73}, "mean_energy_eV": {"r²SCAN, whole hole": 538.19, "r²SCAN, half a hole": 538.34, "LAK, whole hole": 538.17}}, "change_from_the_perfect_film_eV": {"edge": {"r²SCAN, whole hole": 0.19, "r²SCAN, half a hole": 0.08, "LAK, whole hole": 0.15}, "mean energy": {"r²SCAN, whole hole": -0.13, "r²SCAN, half a hole": -0.19, "LAK, whole hole": -0.1}}, "run_times": ["r²SCAN ground state, with core levels and field gradients, in VASP, 2 runs (160 to 161 atoms): 564 to 565 s each on 16 vCPUs (AMD EPYC).", "r²SCAN single point with a core hole, and its absorption at that density, in VASP, 2 runs (160 to 161 atoms): 1,514 to 2,530 s each on 16 vCPUs (Intel Xeon).", "r²SCAN single point with half a core hole, and its absorption at that density, in VASP, 2 runs (160 to 161 atoms): 1,710 to 2,674 s each on 16 vCPUs (AMD EPYC, Intel Xeon).", "LAK single point with a core hole, and its absorption at that density, in VASP, 2 runs (160 to 161 atoms): 1,908 to 2,110 s each on 16 vCPUs (Intel Xeon).", "LAK ground state, with core levels and field gradients, in VASP, 2 runs (160 to 161 atoms): 592 to 909 s each on 16 vCPUs (AMD EPYC, Intel Xeon)."]}